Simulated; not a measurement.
{"formula": "C11H18O3S2", "space_group": "C2", "property": "spin–orbit splittings at the band edges", "method": {"name": "r²SCAN with spin–orbit coupling", "program": "dft", "known_error": "In our tests on 11 semiconductors with no atom heavier than tellurium, r²SCAN's split-off energies were typically 5% under the measured ones (in Carrier and Wei, arXiv:cond-mat/0403409), while its gaps are usually too narrow, and its spin splittings have had only one test against measurement (Sakano et al., arXiv:1205.3005)."}, "notes": ["The bands, and so the gap, were made self-consistent with spin–orbit coupling, with no atom moved.", "Coordinates of k are in the reciprocal axes of the conventional cell.", "The remaining notes are on the crystal's structure and ground state.", "In a crystal of molecules, the gap in r²SCAN+rVV10 was typically 35 to 45% narrower than by G₀W₀ in our tests."], "structure": {"cell": {"a": 13.811, "b": 7.837, "c": 11.33, "beta": 102.34}, "sites": [["C", "4c", 0.0166, 0, 0.3243], ["C", "4c", 0.0348, 0.4856, 0.6509], ["C", "4c", 0.0827, 0.5934, 0.2454], ["C", "4c", 0.1075, 0.0552, 0.4172], ["C", "4c", 0.1165, 0.3505, 0.0606], ["C", "4c", 0.1342, 0.7607, 0.2245], ["C", "4c", 0.1767, 0.9078, 0.4625], ["C", "4c", 0.1788, 0.7334, 0.1129], ["C", "4c", 0.1958, 0.42, 0.1635], ["C", "4c", 0.2313, 0.774, 0.7975], ["C", "4c", 0.2467, 0.5782, 0.128], ["H", "4c", 0.0031, 0.3606, 0.6226], ["H", "4c", 0.0233, 0.8993, 0.6394], ["H", "4c", 0.0339, 0.1073, 0.7022], ["H", "4c", 0.0243, 0.5679, 0.1638], ["H", "4c", 0.0756, 0.5319, 0.585], ["H", "4c", 0.085, 0.4751, 0.7393], ["H", "4c", 0.0623, 0.2663, 0.0911], ["H", "4c", 0.083, 0.1092, 0.4953], ["H", "4c", 0.1172, 0.7162, 0.0346], ["H", "4c", 0.1379, 0.8062, 0.4995], ["H", "4c", 0.1469, 0.1565, 0.3807], ["H", "4c", 0.1807, 0.8107, 0.7137], ["H", "4c", 0.1866, 0.1024, 0.8026], ["H", "4c", 0.1881, 0.7504, 0.8659], ["H", "4c", 0.2192, 0.8477, 0.0969], ["H", "4c", 0.2388, 0.951, 0.533], ["H", "4c", 0.2295, 0.0528, 0.9563], ["H", "4c", 0.2307, 0.1568, 0.2185], ["O", "4c", 0.0417, 0.6071, 0.3457], ["O", "4c", 0.1133, 0.3774, 0.9546], ["O", "4c", 0.1505, 0.4534, 0.2642], ["S", "4c", 0.0426, 0.9299, 0.1816], ["S", "4c", 0.2362, 0.8175, 0.3487]], "relaxed_in": "r²SCAN+rVV10", "starting_structure": "a measured one from the Crystallography Open Database"}, "values": {"r²SCAN_gap_without_the_coupling_eV": 3.1, "r²SCAN_gap_with_the_coupling_eV": 3.1, "valence_top_at": "zone-boundary point k = (1, 0, −0.5)", "conduction_bottom_at": "zone-boundary point k = (1, 0, 0)", "valence_spin_splitting_meV": 0, "valence_spin_splitting_coefficient_α_eV_Å": "under 0.05", "conduction_spin_splitting_meV": 0, "conduction_spin_splitting_coefficient_α_eV_Å": "under 0.05"}, "ground_state": {"method": "r²SCAN+rVV10", "program": "dft", "energy_above_hull_meV_per_atom": 164, "magnetic_order": "none"}, "notes_on_the_results": {"notes": ["Without the coupling, neither edge is a threefold level that lies clear of the other bands, so no split-off energy is given.", "Spins at the valence edge: the band's two branches lie within 1 meV of each other. Near the zone-boundary point k = (1, 0, −0.5) they have no splitting that is linear in k, or one with a coefficient under 0.05 eV Å. The fit gives about 0.010, which is too small to be resolved here.", "Spins at the conduction edge: the band's two branches lie within 1 meV of each other. Near the zone-boundary point k = (1, 0, 0) they have no splitting that is linear in k, or one with a coefficient under 0.05 eV Å."]}, "run_times": {"this_property": ["r²SCAN single point, 2 runs (68 atoms): 8 s (18 k-points) and 24 s (72 k-points) on 16 vCPUs.", "r²SCAN single point with band energies, 2 runs (68 atoms, 18 k-points): 18 s (bands at 23 k-points) and 49 s (bands at 55 k-points) on 16 vCPUs.", "r²SCAN+SOC single point with band energies (68 atoms, 18 k-points, with a search for the band edges over many further k-points): 2.5 min on 16 vCPUs (Intel Xeon).", "Together these used 67 vCPU-minutes."]}}